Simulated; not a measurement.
{"formula": "Li3Cu2F7", "space_group": "Cmc2_1", "property": "band gap", "method": {"name": "HSE06, without phonons or spin–orbit coupling", "program": "dft", "known_error": "In our tests on 44 magnetic insulators of 3d metals, HSE06 missed the measured gap, mostly an edge of absorption, by 0.7 eV on average, and was usually too wide."}, "notes": ["Excitations within a partly filled d shell can absorb light far below this gap.", "Coordinates of k are in the reciprocal axes of the conventional cell.", "The remaining notes are on the crystal's structure and ground state.", "r²SCAN can choose the wrong magnetic order, or give one to a crystal that really has none."], "caution": "The crystal's structure or ground state is in some doubt; see the notes after the results.", "structure": {"cell": {"a": 17.685, "b": 5.322, "c": 5.171}, "sites": [["Li", "4a", 0, 0.2251, 0], ["Li", "8b", 0.2024, 0.2941, 0.0579], ["Cu", "8b", 0.1053, 0.2476, 0.5177], ["F", "4a", 0, 0.1273, 0.6155], ["F", "8b", 0.0755, 0.3867, 0.2007], ["F", "8b", 0.1386, 0.1068, 0.8277], ["F", "8b", 0.2083, 0.3674, 0.4325]], "relaxed_in": "r²SCAN", "starting_structure": "a calculated one from the Alexandria database"}, "values": {"band_gap_eV": 4.61, "gap_type": "direct", "valence_top_at": "zone-boundary point k = (1, 0, 0)", "conduction_bottom_at": "zone-boundary point k = (1, 0, 0)", "least_direct_gap_eV": 4.61, "sizes_of_the_largest_moments_within_atomic_spheres_μB": {"Cu": 0.82}}, "ground_state": {"method": "r²SCAN", "program": "dft", "energy_above_hull_meV_per_atom": 32, "band_gap_eV": 1.35, "magnetic_order": "antiferromagnetic"}, "notes_on_the_results": {"notes": ["The remaining notes are on the crystal's structure and ground state.", "Learned potentials relaxed some other structures of this formula and put them higher, and DFT didn't calculate them, so one may still be lower."]}, "run_times": {"this_property": ["HSE06 single point with band energies (24 atoms, 32 k-points, bands at 4 k-points, spin-polarised): 2.4 min on 16 vCPUs (Intel Xeon)."]}}